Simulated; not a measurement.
{"formula": "Mg2NiSi", "space_group": "P6_3/mmc", "property": "Bader charges", "method": {"name": "r²SCAN, with Bader's analysis of the density", "program": "our DFT code", "known_error": "In our tests on over 100 crystals, our DFT code's and VASP's mean charges of an element differed by 0.01 e in the median, and by about 0.3 e at most, in perchlorates, where our DFT code's match a calculation with all the electrons."}, "notes": ["A Bader charge is not an oxidation state: in a salt it's usually smaller, and in an alloy it also counts how the atoms share the space.", "Our own script averages the atoms' charges, and gives any maximum of the density on a bond between two like atoms of a non-metal or metalloid to those atoms.", "Electrons between the atoms, as in an electride, count as an atom's unless the density has a maximum there."], "values": {"mean_charges_e": {"Mg": 1.52, "Ni": -1.99, "Si": -1.05}, "mean_basin_volumes_Å3": {"Mg": 6.4, "Ni": 25.6, "Si": 24.0}}, "structure": {"cell": {"a": 4.088, "c": 8.63}, "sites": [["Mg", "4f", "1/3", "2/3", 0.5887], ["Ni", "2c", "1/3", "2/3", 0.25], ["Si", "2b", 0, 0, 0.25]], "relaxed_in": "r²SCAN", "starting_structure": "a calculated one from the Alexandria database"}, "ground_state": {"method": "r²SCAN", "program": "our DFT code", "energy_above_hull_meV_per_atom": 65, "magnetic_order": "none"}, "run_times": {"this_property": ["Our DFT code, r²SCAN single point with Bader charges (8 atoms, 864 k-points): 16 s on 4 vCPUs (AMD EPYC)."]}}